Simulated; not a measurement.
{"formula": "SrGa2O4", "space_group": "P2_1/c", "property": "point defect", "of": {"defect": "La on Sr's site", "site": ["Sr", "4e", 0.4639, 0.7374, 0.151]}, "method": {"name": "HSE06 supercell at one k-point, with the atoms held where r²SCAN left them after a search in PBEsol, and corrected for its size", "program": "VASP 6.6.1, with our DFT code for the band gap and the permittivities, and pydefect 0.10.1 for the correction", "known_error": "Twenty donors' levels were 0.13 eV from measured ones on average, but the eight deeper than 0.1 eV were 0.3 off and the worst 1.2."}, "notes": ["Charges from +1 to −1 were calculated, in a supercell of 112 atoms whose images lie 12.3 Å apart. There, at one mean-value k-point, away from Γ, VASP relaxed eleven defect structures with PBEsol, and then, with r²SCAN, the best at each charge that the defect held. A relaxation stops, often at its first step in the second functional, once it is predicted to gain under 4 meV more in the first or 8 meV in the second, and that gain is counted. One that runs out of steps may have up to 50 meV left. The size correction (after Kumagai and Oba) uses a static permittivity of 8.4 to 11.0 by axis. Of two sites it is on the one that is lowest at a charge of +1, by 0.12 eV in PBEsol. Its other charges were started only there, and on another site its levels may differ.", "Only the nearest neighbours are listed, so longer bonds may be left out.", "The remaining notes are on the crystal's structure and ground state.", "The gap in r²SCAN is typically 20 to 30% too narrow, by our tests."], "caution": "Some of these results are doubtful; see the notes after them.", "values": {"host_band_gap_eV": 4.93, "stable_charges": [1, 0], "transition_levels": [{"charges": "+1/0", "above_valence_band_eV": 4.88, "below_conduction_band_eV": 0.05, "kind": "shallow donor"}]}, "structure": {"cell": {"a": 8.387, "b": 8.99, "c": 10.687, "beta": 93.98}, "sites": [["Sr", "4e", 0.0041, 0.2119, 0.3692], ["Sr", "4e", 0.4639, 0.7374, 0.151], ["Ga", "4e", 0.1777, 0.0559, 0.1402], ["Ga", "4e", 0.2201, 0.5645, 0.3697], ["Ga", "4e", 0.2945, 0.1078, 0.6206], ["Ga", "4e", 0.3043, 0.5948, 0.8901], ["O", "4e", 0.0212, 0.0114, 0.8203], ["O", "4e", 0.1524, 0.2439, 0.076], ["O", "4e", 0.2173, 0.5647, 0.0419], ["O", "4e", 0.2261, 0.7495, 0.2926], ["O", "4e", 0.2594, 0.5859, 0.5395], ["O", "4e", 0.2829, 0.0792, 0.2983], ["O", "4e", 0.3516, 0.0585, 0.7859], ["O", "4e", 0.4903, 0.161, 0.5669]], "relaxed_in": "r²SCAN", "starting_structure": "a calculated one from the Materials Project"}, "ground_state": {"method": "r²SCAN", "program": "our DFT code", "energy_above_hull_meV_per_atom": 0, "magnetic_order": "none"}, "notes_on_the_results": {"notes": ["VASP then ran HSE06 on two of the defect's structures and on the perfect cell, with the atoms held. Those are the states that were stable in r²SCAN or might become so, with any other spin that lay lowest in PBEsol but that neither of the two could hold, and the hybrid hasn't tested any other charge. The valence-band top is the perfect cell's highest level, moved by r²SCAN's step from its k-point to the true top, and the gap of 4.9 eV is HSE06's by our DFT code.", "As the Fermi level rises through the gap, the defect's charge goes from +1 to 0. (+1/0) is shallow: no deeper state of its electron was found, and a hydrogen-like model with a calculated band mass of 0.38 free-electron masses binds it by roughly 0.053 eV. No negative state was found to be stable in the gap.", "Counting from the valence-band top, the study from r²SCAN's energies, in the same gap, has (+1/0) shallow, about 0.053 eV from the conduction-band bottom by a hydrogen-like model.", "At a charge of +1, it has 7 O at 2.41 to 2.89 Å, where Sr had 6 O at 2.46 to 2.78 Å.", "In HSE06 some of the charge is in a band at a charge of 0, so that state is left out.", "Where La has a partly filled d or f shell, its levels are less sure, since its structures and spins come from semilocal functionals, and a hybrid too can misplace such a shell. At a charge of −1 the extra electrons spread widely from each of the search's usual starting structures that settled in PBEsol, whose conduction band lies too low. So four distorted starting structures were relaxed again at a k-point where that band lies 0.52 eV higher. None gave a settled structure with those electrons localised in the gap. A DX centre isn't ruled out.", "These further numbers aren't settled. A state at a charge of 0 isn't counted, since some of the charge is in a band. If it is counted, then by HSE06's own states, at +1 and 0, (+1/0) lies 0.28 eV inside the conduction band. The energy of so spread an electron depends on the cell. At its one k-point, the perfect crystal's lowest empty level lies 0.50 eV above the conduction-band bottom, and the electron gains up to 0.08 eV by exchange with itself.", "A shallow level's depth isn't the hybrid's own, since the model takes its mass and permittivity from the study in r²SCAN. HSE06 often makes so wide a gap too narrow, by a few tenths of an eV or, in the widest, by over 2 eV, so levels may lie further from one edge or both than is given, and one just inside the true gap may be missed."]}, "run_times": {"this_property": ["Our DFT code, r²SCAN single point (56 atoms, 12 k-points): 14 s on 16 vCPUs (AMD EPYC).", "Our DFT code, HSE06 single point (56 atoms, 8 k-points): 3.0 min on 32 vCPUs (AMD EPYC).", "Our DFT code, r²SCAN single point with band energies (56 atoms, 30 k-points, bands at 4 k-points): 21 s on 16 vCPUs (AMD EPYC).", "Our DFT code, r²SCAN DFPT Γ-point phonons, permittivity and Born charges with their ground state (56 atoms, 12 k-points, further k-points of its own for the field's response): 7.0 min on 16 vCPUs (AMD EPYC).", "pydefect, finite-size charge corrections, 11 runs: 2 to 4 s each on 4 vCPUs, summing to 29 s.", "Its runs, timed or not, include those on the perfect crystal, and the semilocal search for the defect's structures."]}}